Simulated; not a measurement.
{"formula": "HfTi2Sn", "space_group": "P4/mmm", "property": "Bader charges", "method": {"name": "r²SCAN, with Bader's analysis of the density", "program": "our DFT code", "known_error": "In our tests on over 100 crystals, our DFT code's and VASP's mean charges of an element differed by 0.01 e in the median, and by about 0.3 e at most, in perchlorates, where our DFT code's match a calculation with all the electrons."}, "notes": ["A Bader charge is not an oxidation state: in a salt it's usually smaller, and in an alloy it also counts how the atoms share the space.", "Our own script averages the atoms' charges, and gives any maximum of the density on a bond between two like atoms of a non-metal or metalloid to those atoms.", "Electrons between the atoms, as in an electride, count as an atom's unless the density has a maximum there.", "The values leave out spin–orbit coupling.", "The remaining notes are on the crystal's structure and ground state.", "r²SCAN can give a metal moments that are too large, or that the real one lacks, and can choose the wrong order."], "structure": {"cell": {"a": 4.427, "c": 3.928}, "sites": [["Hf", "1a", 0, 0, 0], ["Ti", "2e", 0, 0.5, 0.5], ["Sn", "1c", 0.5, 0.5, 0]], "relaxed_in": "r²SCAN", "starting_structure": "a calculated one from the Alexandria database"}, "values": {"mean_charges_e": {"Hf": 0.38, "Ti": 0.62, "Sn": -1.62}, "mean_basin_volumes_Å3": {"Hf": 19.8, "Ti": 14.4, "Sn": 28.3}}, "ground_state": {"method": "r²SCAN", "program": "our DFT code", "energy_above_hull_meV_per_atom": 41, "magnetic_order": "antiferromagnetic"}, "notes_on_the_results": {"notes": ["The remaining notes are on the crystal's structure and ground state.", "Another structure of this formula, one from Alexandria in space group Cmcm, lies 30 meV per atom below the crystal."]}, "run_times": {"this_property": ["Our DFT code, r²SCAN single point with Bader charges (8 atoms, 576 k-points, spin-polarised): 83 s on 4 vCPUs (Intel Xeon)."]}}